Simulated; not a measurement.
{"series": "Exchange of Cl in InCl3 with a co-reactant, in the gas", "what_changes": "the co-reactant", "about": "These values are gathered from the members' own records, and the series may have further members that aren't given here. A pair of members is compared in the methods that have both. The methods disagree on it if two put it in opposite orders, each by more than any stated margin, and it's otherwise too close to tell if one is within that margin. Signs are counted likewise. A percentage is null where the mean size is within the margin. Agreement between methods doesn't show that they're right.", "quantities": [{"quantity": "the reaction's enthalpy at 298 K, in kJ/mol", "methods_and_checks": ["Single points, in Gaussian bases, on PBE0-D3(BJ) structures, with shared vibrational and spin–orbit terms. CCSD(T) is in a triple-zeta basis, with MP2's correction to quadruple zeta. A member may never have been made. The check that follows covers only the members that are marked as within it. On 30 measured exchange enthalpies (nearly all the mean, per ligand, of replacing all of a centre's halides, methyls or hydrides with HF or water), ωB97M-V is off by a mean of 5 kJ/mol (11%), and passes the marks that were set beforehand."], "members": [{"member": "HF, which leaves F on the centre and gives H–Cl", "ωB97M-V": 53.4, "PBE0-D3(BJ)": 58.8, "r²SCAN-D4": 50.0, "ωB97M(2)": 52.9, "CCSD(T)": 57.4}, {"member": "NH3, which leaves NH2 on the centre and gives H–Cl", "ωB97M-V": 87.3, "PBE0-D3(BJ)": 89.0, "r²SCAN-D4": 89.0, "ωB97M(2)": 85.4, "CCSD(T)": 83.0}, {"member": "H2O, which leaves OH on the centre and gives H–Cl", "ωB97M-V": 78.8, "PBE0-D3(BJ)": 82.1, "r²SCAN-D4": 76.3, "ωB97M(2)": 75.7, "CCSD(T)": 76.5}, {"member": "H2S, which leaves SH on the centre and gives H–Cl", "ωB97M-V": 16.6, "PBE0-D3(BJ)": 12.9, "r²SCAN-D4": 15.5, "ωB97M(2)": 15.2, "CCSD(T)": 13.8}], "agreement": {"margin": 4.0, "all methods": {"on_each_member's_sign": {"agree": 4, "disagree": 0}, "on_each_pair's_order": {"agree": 6, "disagree": 0}}, "PBE0-D3(BJ) against ωB97M-V": {"on_each_member's_sign": {"agree": 4, "disagree": 0}, "on_each_pair's_order": {"agree": 6, "disagree": 0}, "mean_difference": 1.67, "mean_absolute_difference_as_percent_of_the_mean_size": 6.0, "mean_absolute_difference_in_changes_between_members_as_percent_of_their_mean_size": 12.2}, "r²SCAN-D4 against ωB97M-V": {"on_each_member's_sign": {"agree": 4, "disagree": 0}, "on_each_pair's_order": {"agree": 6, "disagree": 0}, "mean_difference": -1.32, "mean_absolute_difference_as_percent_of_the_mean_size": 3.7, "mean_absolute_difference_in_changes_between_members_as_percent_of_their_mean_size": 7.0}, "ωB97M(2) against ωB97M-V": {"on_each_member's_sign": {"agree": 4, "disagree": 0}, "on_each_pair's_order": {"agree": 6, "disagree": 0}, "mean_difference": -1.72, "mean_absolute_difference_as_percent_of_the_mean_size": 2.9, "mean_absolute_difference_in_changes_between_members_as_percent_of_their_mean_size": 3.5}, "CCSD(T) against ωB97M-V": {"on_each_member's_sign": {"agree": 4, "disagree": 0}, "on_each_pair's_order": {"agree": 6, "disagree": 0}, "mean_difference": -1.35, "mean_absolute_difference_as_percent_of_the_mean_size": 5.7, "mean_absolute_difference_in_changes_between_members_as_percent_of_their_mean_size": 10.7}}}, {"quantity": "the saddle point's enthalpy over the separate reactants at 298 K, in kJ/mol", "methods_and_checks": ["Single points, in Gaussian bases, on PBE0-D3(BJ) structures, with shared vibrational and spin–orbit terms. CCSD(T) is in a triple-zeta basis, with MP2's correction to quadruple zeta. A member may never have been made. The check that follows covers only the members that are marked as within it. A check on 9 measured activation energies (of β-hydride elimination from alkyls of B, Al and Ga, and of the decay of SiH4, Si2H6 and GeH4) missed its marks, as only 5 gave a saddle in PBE0. With ωB97M-V added for such saddles, 9 of the same cases give one, and ωB97M-V is off by a mean of 10 kJ/mol (6.3%), and most on Si2H6, whose saddle lies under its products. Its changes between like molecules are 83% off, and too few are clear for a verdict. Any complex of the two reactants isn't calculated here. Where a Lewis acid meets a base such as NH3 or H2O, the barrier from their complex can be higher by 100 kJ/mol or more."], "members": [{"member": "HF, which leaves F on the centre and gives H–Cl", "note": "PBE0-D3(BJ) gave no saddle here that could be followed down to both sides, so for this barrier the structures and vibrations of the saddle and the reactants are ωB97M-V's. In enthalpy the saddle lies below the separate products, so parting those takes more than this barrier.", "ωB97M-V": 5.6, "PBE0-D3(BJ)": 6.5, "r²SCAN-D4": -9.0, "ωB97M(2)": 6.3, "CCSD(T)": 12.2}, {"member": "H2S, which leaves SH on the centre and gives H–Cl", "note": "In enthalpy the saddle lies below the separate products, so parting those takes more than this barrier.", "ωB97M-V": 2.3, "PBE0-D3(BJ)": -15.3, "r²SCAN-D4": -19.8, "ωB97M(2)": 2.7, "CCSD(T)": 3.0}], "agreement": {"margin": 4.0, "all methods": {"on_each_member's_sign": {"agree": 0, "disagree": 1, "too_close_to_tell": 1}, "on_each_pair's_order": {"agree": 0, "disagree": 0, "too_close_to_tell": 1}}, "PBE0-D3(BJ) against ωB97M-V": {"on_each_member's_sign": {"agree": 1, "disagree": 0, "too_close_to_tell": 1}, "on_each_pair's_order": {"agree": 0, "disagree": 0, "too_close_to_tell": 1}, "mean_difference": -8.35, "mean_absolute_difference_as_percent_of_the_mean_size": null, "mean_absolute_difference_in_changes_between_members_as_percent_of_their_mean_size": null}, "r²SCAN-D4 against ωB97M-V": {"on_each_member's_sign": {"agree": 0, "disagree": 1, "too_close_to_tell": 1}, "on_each_pair's_order": {"agree": 0, "disagree": 0, "too_close_to_tell": 1}, "mean_difference": -18.4, "mean_absolute_difference_as_percent_of_the_mean_size": null, "mean_absolute_difference_in_changes_between_members_as_percent_of_their_mean_size": null}, "ωB97M(2) against ωB97M-V": {"on_each_member's_sign": {"agree": 1, "disagree": 0, "too_close_to_tell": 1}, "on_each_pair's_order": {"agree": 0, "disagree": 0, "too_close_to_tell": 1}, "mean_difference": 0.55, "mean_absolute_difference_as_percent_of_the_mean_size": null, "mean_absolute_difference_in_changes_between_members_as_percent_of_their_mean_size": null}, "CCSD(T) against ωB97M-V": {"on_each_member's_sign": {"agree": 1, "disagree": 0, "too_close_to_tell": 1}, "on_each_pair's_order": {"agree": 0, "disagree": 0, "too_close_to_tell": 1}, "mean_difference": 3.65, "mean_absolute_difference_as_percent_of_the_mean_size": null, "mean_absolute_difference_in_changes_between_members_as_percent_of_their_mean_size": null}}}]}